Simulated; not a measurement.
{"formula": "BaVF4", "space_group": "Cmcm", "property": "band gap and magnetic moments under pressure", "method": {"name": "r²SCAN+U (U = 1 eV on V), from cells of slightly less and more volume with the shape and atoms relaxed, at 0 K", "program": "dft", "known_error": "In our tests of r²SCAN on nine mostly stiff crystals without moments, the gap's dE/d ln V was on average 1.0 eV from the measured one and its dE/dP 7 meV per GPa, though a soft crystal's error per GPa can be many times that, and those tests say nothing of a magnet's slopes."}, "notes": ["The remaining notes are on the crystal's structure and ground state.", "In our tests on five chlorides and bromides, the gap in r²SCAN with a U was up to 1.5 eV too narrow. We have tested no fluoride, whose gap may be several eV too narrow.", "r²SCAN+U can choose the wrong magnetic order, or give one to a crystal that really has none."], "values": {"gap_slope_with_pressure_meV_per_GPa": 118, "gap_slope_with_log_volume_eV": -5.12, "least_direct_gap_slope_with_log_volume_eV": -5.44, "log_moment_slope_with_log_volume": 0.02, "hydrostatic_bulk_modulus_GPa": 43.3}, "structure": {"cell": {"a": 4.235, "b": 14.64, "c": 5.887}, "sites": [["Ba", "4c", 0, 0.3518, 0.25], ["V", "4c", 0, 0.0956, 0.25], ["F", "4a", 0, 0, 0], ["F", "4c", 0, 0.5924, 0.25], ["F", "8f", 0, 0.1912, 0.5033]], "relaxed_in": "r²SCAN+U (U = 1 eV on V)", "starting_structure": "a calculated one from the Alexandria database"}, "ground_state": {"method": "r²SCAN+U", "program": "dft", "energy_above_hull_meV_per_atom": 21, "band_gap_eV": 2.68, "magnetic_order": "antiferromagnetic"}, "notes_on_the_results": {"notes": ["With 2% less and more volume (steps of 0.02 in ln V), and the shape and atoms relaxed, in the same magnetic order, the pressure changes by +0.91 and −0.82 GPa, which is a bulk modulus of 43.3 GPa. Each 1% of volume changes a by 0.19%, b by 0.76% and c by 0.05%.", "The r²SCAN+U gap changes by +107 meV when squeezed and by −98 meV when stretched, so dE/d ln V is −5.12 eV and dE/dP is 118.0 meV per GPa.", "The least direct gap changes by +113 meV when squeezed and by −105 meV when stretched, so its dE/d ln V is −5.44 eV and its dE/dP is 125.5 meV per GPa.", "The integral of the spin density's size, which is 0.50 μB per atom, changes by −0.04% when squeezed and by +0.04% when stretched, so d ln m/d ln V is 0.02.", "The remaining notes are on the crystal's structure and ground state.", "The crystal lies 21 meV per atom above another structure of this formula, one built by analogy in space group Cmc2_1."]}, "run_times": {"this_property": ["r²SCAN+U relaxation in a fixed cell, 7 runs (24 atoms, 120 k-points, spin-polarised): from 22 s (2 steps) to 59 s (5 steps) on 16 vCPUs (AMD EPYC), summing to 4.9 min.", "r²SCAN+U single point with band energies, 3 runs (24 atoms, 120 k-points, spin-polarised): from 26 s (bands at 36 k-points) to 33 s (bands at 56 k-points) on 16 vCPUs (AMD EPYC), summing to 89 s.", "Together these used 1.7 vCPU-hours."]}}